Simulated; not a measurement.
{"formula": "AgHg(BF4)F2", "space_group": "P1", "property": "relaxed structure and formation energy", "method": {"name": "r²SCAN+rVV10", "program": "dft", "known_error": "On layered crystals in our tests, it missed measured formation enthalpies by 0.08 eV per atom and volumes by 1.9% on average; but in 131 F-rich crystals, r²SCAN+rVV10, mostly without a U, made every volume smaller than the measured one, by 6% on average. Its competing phases and elements may have used any of our builds. Put on one zero, their energies agreed within 0.13 meV per atom in nine of ten, but about one magnetic run in fifty ended in another state."}, "notes": ["DFT took every step of the relaxation. No distortion of lower symmetry was looked for, except any that an order of spins or orbitals brings, so the crystal may be unstable against one.", "The values with spin–orbit coupling rest on a further run, with no atom moved. All the others leave it out.", "The hull is built from a list of measured and predicted phases of these elements, in the same method. Most of those were relaxed by a learned potential and then loosely by DFT, which in a few left the potential's cell as it was.", "In our tests the cohesive energies of 22 transition metals missed by 0.4 eV per atom on average, and a compound carries its elements' errors in proportion.", "A label such as F1 counts that element's sites, in the structure's order.", "Our list of phases has no other structure of this formula, so none was compared.", "r²SCAN+rVV10 puts Cu's and Ag's filled d levels too high, so such a compound's gap is typically 1 to 2 eV too narrow, and can close."], "caution": "Some of these results are doubtful; see the notes after them.", "values": {"formation_energy_eV_per_atom": -2.157, "energy_above_hull_meV_per_atom": 89, "cohesive_energy_eV_per_atom": 3.88, "band_gap_eV": 2.29, "gap_is_direct": false, "least_direct_gap_eV": 2.4, "density_g_per_cm3": 5.67, "volume_Å3_per_atom": 14.1, "magnetic_order": "none", "formation_energy_with_spin_orbit_eV_per_atom": -2.153, "band_gap_with_spin_orbit_eV": 2.21, "least_direct_gap_with_spin_orbit_eV": 2.31, "dimensions_of_bonding": 3, "is_polar": true, "nearest_neighbours_Å": {"B–F": 1.39, "Hg–F": 1.98, "Ag–F": 2.32}, "neighbours": {"Ag": "6 F at 2.32 to 2.59 Å [2 more F at 2.92 Å]", "Hg": "5 F (2 at 1.98 and 3 at 2.66 to 2.83 Å, the nearest two 176° apart) [2 more F at 3.00 to 3.04 Å]", "B": "4 F (2 at 1.39, 1 at 1.41 and 1 at 1.42 Å)", "F1 and F5": "1 Hg at 1.98 Å and 1 Ag at 2.32 to 2.34 Å (Hg–F–Ag 123 to 132°)", "F2": "1 B at 1.41 Å, 1 Ag at 2.53 Å and 1 Hg at 2.78 Å", "F3": "1 B at 1.39 Å and 1 Hg at 2.66 Å (B–F–Hg 109°)", "F4": "1 B at 1.39 Å and 1 Ag at 2.56 Å (B–F–Ag 99°)", "F6": "1 B at 1.42 Å and 2 Ag at 2.43 and 2.59 Å"}, "shortest_distances_of_other_pairs_Å": {"Ag–Hg": 3.48}, "lowest_mixture_of_other_formulas": [{"formula": "AgBF4", "space_group": "Pnma", "share_of_atoms": 0.667, "formation_energy_eV_per_atom": -2.539, "structure_is_from": "the Materials Project"}, {"formula": "HgF2", "space_group": "Pnma", "share_of_atoms": 0.333, "formation_energy_eV_per_atom": -1.662, "structure_is_from": "the Materials Project"}], "energy_above_that_mixture_meV_per_atom": 89}, "structure": {"cell": {"a": 5.223, "b": 6.384, "c": 4.529, "alpha": 85.68, "beta": 75.07, "gamma": 60.59}, "sites": [["Ag", "1a", 0, 0, 0], ["Hg", "1a", 0.8757, 0.5006, 0.3971], ["B", "1a", 0.5101, 0.0926, 0.6099], ["F", "1a", -0.0209, 0.6443, 0.0129], ["F", "1a", 0.3864, -0.0335, 0.5079], ["F", "1a", 0.4407, 0.3043, 0.4584], ["F", "1a", 0.3996, 0.1336, 0.9254], ["F", "1a", 0.7663, 0.3778, 0.7987], ["F", "1a", 0.8309, -0.0558, 0.5363]], "relaxed_in": "r²SCAN+rVV10", "before_relaxation": {"source": "a calculated one from the Alexandria database", "space_group": "P1", "cell": {"a": 5.438, "b": 5.709, "c": 6.071, "alpha": 78.84, "beta": 71.27, "gamma": 62.28}, "sites": [["Ag", "1a", 0, 0, 0], ["Hg", "1a", 0.9227, 0.5165, 0.5166], ["B", "1a", 0.5436, 0.1419, 0.6608], ["F", "1a", 0.0446, 0.6047, 0.1712], ["F", "1a", 0.42, 0.0264, 0.5648], ["F", "1a", 0.4298, 0.418, 0.6025], ["F", "1a", 0.4863, 0.0872, 0.9028], ["F", "1a", 0.8133, 0.428, 0.8646], ["F", "1a", 0.8487, 0.0276, 0.5577]]}}, "notes_on_the_results": {"notes": ["The crystal's relaxation moved far from the starting structure.", "Through its 6 F, Ag shares edges with 1 Hg and 1 B, and corners with 2 Ag (Ag–F–Ag 129°), 3 Hg and 2 B. Through its 5 F, Hg shares edges with 1 Ag and 1 B, and corners with 3 Ag and 1 B. Through its 4 F, B shares edges with 1 Ag and 1 Hg, and corners with 2 Ag and 1 Hg.", "The crystal's strongest bonds, judged by their lengths, formed chains before its relaxation, and now form a three-dimensional network. A bond that joins them, Ag–F, has shortened from 3.23 to 2.43 Å.", "The formation energy is relative to fcc Ag, solid Hg, α-rhombohedral B and F₂ molecules.", "The HgF₂ in the mixture lies 8 meV per atom below a measured form, which is in space group Fm-3m (COD 1010580).", "No moments survive from a start with parallel spins.", "The band gap is indirect, from the zone-boundary point k = (0.5, 0, 0.5) to Γ. The least direct gap lies at Γ. Here k is in the reciprocal axes of the conventional cell."]}, "run_times": {"relaxation_and_ground_state": ["The learned potential PET-MAD, first guess at the structure, which DFT may not use (9 atoms): 12 s on 4 vCPUs (Intel Xeon).", "r²SCAN+rVV10 single point, 2 runs (9 atoms): 6 s (60 k-points) and 29 s (80 k-points, spin-polarised) on 4 vCPUs.", "r²SCAN+rVV10 single point (9 atoms, 75 k-points, spin-polarised): 10 s on 16 vCPUs (Intel Xeon).", "r²SCAN+rVV10 relaxation, 7 runs (9 atoms): from 6 s (80 k-points, 2 steps) to 24 s (60 k-points, 8 steps) on 16 vCPUs (Intel Xeon), summing to 1.7 min.", "r²SCAN+rVV10 single point with band energies (9 atoms, 80 k-points, bands at 251 k-points): 11 s on 16 vCPUs (Intel Xeon).", "r²SCAN+rVV10 single point with band energies (9 atoms, 80 k-points, bands at 29 k-points): 8 s on 4 vCPUs (AMD EPYC).", "r²SCAN+rVV10+SOC single point with band energies (9 atoms, 60 k-points, bands at 14 k-points): 8 s on 16 vCPUs (Intel Xeon).", "Together these used 39 vCPU-minutes."]}}